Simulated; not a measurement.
{"formula": "BaGe", "space_group": "Cmcm", "property": "Bader charges", "method": {"name": "r²SCAN, with Bader's analysis of the density", "program": "our DFT code", "known_error": "In our tests on over 100 crystals, our DFT code's and VASP's mean charges of an element differed by 0.01 e in the median, and by about 0.3 e at most, in perchlorates, where our DFT code's match a calculation with all the electrons."}, "notes": ["A Bader charge is not an oxidation state: in a salt it's usually smaller, and in an alloy it also counts how the atoms share the space.", "Our own script averages the atoms' charges, and gives any maximum of the density on a bond between two like atoms of a non-metal or metalloid to those atoms.", "Electrons between the atoms, as in an electride, count as an atom's unless the density has a maximum there."], "structure": {"cell": {"a": 5.08, "b": 12.063, "c": 4.322}, "sites": [["Ba", "4c", 0, 0.1365, 0.25], ["Ge", "4c", 0, 0.4361, 0.25]], "relaxed_in": "r²SCAN", "starting_structure": "a measured one from the Crystallography Open Database"}, "values": {"mean_charges_e": {"Ba": 1.14, "Ge": -1.14}, "mean_basin_volumes_Å3": {"Ba": 31.3, "Ge": 34.9}}, "ground_state": {"method": "r²SCAN", "program": "our DFT code", "energy_above_hull_meV_per_atom": 0, "magnetic_order": "none"}, "run_times": {"this_property": ["Our DFT code, r²SCAN single point with Bader charges (4 atoms, 1,760 k-points): 12 s on 4 vCPUs (AMD EPYC)."]}}